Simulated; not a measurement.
{"formula": "CaSiO3", "space_group": "Pm-3m", "property": "refractive index and optical absorption", "method": {"name": "r²SCAN by independent particles, moved to HSE06's gap, without excitons, local fields, phonons or spin–orbit coupling", "program": "dft", "known_error": "In our tests on 54 crystals with direct gaps over 1.2 eV, it missed the refractive index measured below the gap by 3% on average, while Abbe numbers were about a quarter too high, and absorption near the edge was often only half the measured."}, "notes": ["The remaining notes are on the crystal's structure and ground state.", "The gap in r²SCAN is typically 20 to 30% too narrow, by our tests."], "caution": "The crystal's structure or ground state is in some doubt; see the notes after the results.", "structure": {"cell": {"a": 3.571}, "sites": [["Ca", "1a", 0, 0, 0], ["Si", "1b", 0.5, 0.5, 0.5], ["O", "3c", 0, 0.5, 0.5]], "relaxed_in": "r²SCAN", "starting_structure": "a calculated one from the Materials Project"}, "values": {"refractive_index_at_long_wavelengths": 1.84, "electronic_permittivity": 3.38, "refractive_index_at_589_nm": 1.86, "abbe_number": 72, "onset_of_direct_absorption_at_1_per_μm_eV": 6.97, "onset_above_band_gap_eV": 1.12, "onset_of_direct_absorption_at_10_per_μm_eV": 8.11, "direct_absorption_at_589_nm_per_μm": 0, "efficiency_of_an_ideal_solar_cell_0.5_μm_thick_by_direct_absorption_percent": 0.0}, "measured": ["Measured on CaSiO3 (wollastonite, P-1): refractive index 1.65 (average index).", "Measured on CaSiO3 (wollastonite, P-1): refractive index 1.632 (at 589 nm, single listed value).", "Measured on CaSiO3 (phase not stated): refractive index 1.63 (powder)."], "ground_state": {"method": "r²SCAN", "program": "dft", "energy_above_hull_meV_per_atom": 195, "magnetic_order": "none"}, "notes_on_the_results": {"notes": ["Every transition is moved up by 0.97 eV, which makes the least direct gap 6.93 eV, as in HSE06. The band gap in HSE06 is 5.85 eV, and without phonons nothing is absorbed between the two.", "The transition across r²SCAN's least direct gap, at Γ, is allowed: its Kane energy 2|p|²/m is 5.27 eV, as a mean over polarisations. That is summed over the 3 transitions within about 0.03 eV of the lowest.", "Up to 14 eV, the mean ε₂, smoothed, has a peak of 5.4 at 9.3 eV.", "The onsets share the error of HSE06's gap. In our tests on crystals other than halides to which it gave 4 to 6 eV, HSE06 missed 14 measured band gaps by 0.4 eV on average, nearly always too narrow, and 28 edges of absorption by as much, either way.", "The remaining notes are on the crystal's structure and ground state.", "The crystal lies 195 meV per atom above another structure of this formula, a measured one (COD 9005777) in space group P-1."]}, "run_times": {"this_property": ["HSE06 single point with band energies (5 atoms, 108 k-points, bands at 1 k-point): 4 s on 16 vCPUs (AMD EPYC).", "r²SCAN single point with independent-particle optics, 2 runs (5 atoms, 500 k-points): 5 s (1 k-point for the optics, 15 empty bands) and 6 s (19 empty bands) on 4 vCPUs.", "Together these used 1.8 vCPU-minutes."]}}